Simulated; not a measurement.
{"formula": "ErZn3P3", "space_group": "P6_3/mmc", "property": "refractive index and optical absorption", "method": {"name": "r²SCAN by independent particles, moved to HSE06's gap, without excitons, local fields, phonons or spin–orbit coupling", "program": "our DFT code", "known_error": "We have no test with 4f electrons held in the core, and in our tests on 54 other crystals with direct gaps over 1.2 eV, it missed the refractive index measured below the gap by 3% on average."}, "notes": ["The 4f electrons of Er are held in the core, so every transition from or to them is missing, and the real crystal can absorb light below these onsets.", "The onsets share the error of HSE06's gap. In our tests on six semiconductors with 4f electrons in the core, HSE06's gap was narrower than the measured one, mostly an edge of absorption, by 0.35 eV on average and by up to 0.6.", "The remaining notes are on the crystal's structure and ground state.", "Er is calculated as trivalent, with its 4f electrons held in the core, so their moment and levels are left out. Its PAW file is pslibrary's, regenerated with an added f projector that was set by agreement with VASP."], "caution": "Some of these results are doubtful; see the notes after them.", "values": {"refractive_index_at_long_wavelengths": 3.29, "electronic_permittivity": 10.8, "refractive_index_at_589_nm": 3.97, "refractive_index_at_589_nm_by_polarisation": {"across c": 3.96, "along c": 3.99}, "birefringence_at_long_wavelengths": 0.034, "birefringence_at_589_nm": 0.028, "abbe_number": null, "onset_of_direct_absorption_at_1_per_μm_eV": 2.15, "onset_above_band_gap_eV": 1.32, "onset_of_direct_absorption_at_10_per_μm_eV": 2.45, "direct_absorption_at_589_nm_per_μm": 0.19, "efficiency_of_an_ideal_solar_cell_0.5_μm_thick_by_direct_absorption_percent": 5.4}, "structure": {"cell": {"a": 3.957, "c": 19.707}, "sites": [["Er", "2a", 0, 0, 0], ["Zn", "2c", "1/3", "2/3", 0.25], ["Zn", "4f", "1/3", "2/3", 0.6285], ["P", "2d", "1/3", "2/3", 0.75], ["P", "4f", "1/3", "2/3", 0.0835]], "relaxed_in": "r²SCAN", "starting_structure": "a calculated one from the Materials Project"}, "ground_state": {"method": "r²SCAN", "program": "our DFT code", "energy_above_hull_meV_per_atom": 0, "magnetic_order_without_4f_moments": "none"}, "notes_on_the_results": {"notes": ["Every transition is moved up by 0.48 eV, which makes the least direct gap 2.03 eV, as in HSE06. The band gap in HSE06 is 0.83 eV, and without phonons nothing is absorbed between the two.", "The transition across r²SCAN's least direct gap, at Γ, is weak: its Kane energy 2|p|²/m is 0.11 eV, as a mean over polarisations (0.17 across c and 0.00 along c). That is summed over the 2 transitions within about 0.03 eV of the lowest. The first transition at that point whose mean Kane energy is 1 eV or more lies 0.18 eV higher.", "Some polarisation reaches 1 per μm at 2.14 eV, and at 2.32 eV all of them do, a spread of 0.18 eV. By axis, it is first reached at 2.14 eV across c and 2.32 eV along c.", "Up to 9 eV, the mean ε₂, smoothed by 0.1 eV, has a peak of 19 at 3.5 eV.", "Light of 589 nm lies above the direct gap, so the index there is the real part of a complex one, which we haven't tested and which can change fast with the wavelength. The mean index rises by 0.5768 from 656 to 486 nm, for an Abbe number of 5.2, which doesn't count, since the crystal absorbs at or near those wavelengths.", "Sunlight (AM1.5G) offers 52.8 mA/cm² above the band gap of 0.83 eV, of which a film 500 nm thick on a mirror, with no reflection at its front, absorbs 11.7 by direct transitions. With only the radiative loss of a perfect absorber with that gap, a film's efficiency would be 5.4%. With so indirect a gap a real film also absorbs with a phonon's help, as silicon does, and could be far more efficient.", "The remaining notes are on the crystal's structure and ground state.", "In r²SCAN, a gap as narrow as this crystal's is often half the real one, or less."]}, "run_times": {"this_property": ["Our DFT code, HSE06 single point with band energies (14 atoms, 98 k-points, bands at 3 k-points): 89 s on 16 vCPUs (AMD EPYC).", "Our DFT code, r²SCAN single point with independent-particle optics (14 atoms, 162 k-points, 125 bands, k·p interpolation between the k-points): 1.7 min on 4 vCPUs (Intel Xeon).", "Our DFT code, r²SCAN single point with independent-particle optics (14 atoms, 162 k-points, 1 k-point for the optics, 33 empty bands): 36 s on 4 vCPUs (Intel Xeon).", "Together these used 33 vCPU-minutes."]}}